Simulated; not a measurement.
{"material": "AgTa₀.₇₅Nb₀.₂₅O₃/KTaO₃ on K₀.₅Na₀.₅Nb₀.₅Sb₀.₅O₃(001)", "family": "junctions of perovskite oxides", "design": {"substrate": "K0.5Na0.5Nb0.5Sb0.5O3", "face": "001", "first": "AgTa0.75Nb0.25O3", "second": "KTaO3"}, "junction": "AgTa₀.₇₅Nb₀.₂₅O₃/KTaO₃ on K₀.₅Na₀.₅Nb₀.₅Sb₀.₅O₃(001)", "structure": "perovskite", "substrate": "K₀.₅Na₀.₅Nb₀.₅Sb₀.₅O₃", "face": "(001)", "method": {"program": "dft", "version": "0.2.0 for most permittivities and relaxations of superlattices", "settings": "PAW at 520 eV. Each layer is relaxed in r²SCAN as a strained bulk crystal. Its band edges are those of a dielectric-dependent hybrid, which is PBE0 with its share of exact exchange set once to the inverse of the layer's electronic permittivity in r²SCAN. r²SCAN adds the shifts from a finer k-mesh and from spin–orbit coupling. The potentials at the atoms of an r²SCAN superlattice line up the two layers, whose middles are held while the interfaces relax, and the barriers are the mean of its two interfaces'."}, "check_against_measurements": {"summary": "The barrier for holes was compared with five measured junctions (Schafranek et al., 2011; Treske et al., 2015; Baniecki et al., 2017; Kim et al., 2019; Hoffmann et al., 2026), which are too few for a verdict. Two of the five are photoemission values that their authors think 0.3 and 0.4 eV too small, and two more junctions were left out since laboratories disagree. Its mean error was 0.58 eV in a value, more than the measured values' mean size of 0.34 eV, and 0.43 eV in a change between two junctions, which beats predicting no change (0.73 eV) only through one of the five. Two barriers calculated as 1.1 eV were measured as 0.16 and 0.30 eV, and one calculated as −0.54 eV as 0.15 eV. HSE06, which hadn't been chosen beforehand, did better on the same five, with 0.37 eV in a value and 0.16 eV in a change. The barrier for electrons did worse than predicting no change, with a mean error of 1.2 eV on six junctions, whose values were derived from valence offsets and gaps, or from tunnelling fits that their authors call underestimates (Kim et al., 2017 and 2019; Cho et al., 2021). Alloys and the gaps are unchecked.", "properties": {"barrier for holes": {"bar": "missed, with too few cases, an error in a change of 0.43 eV, against a bar of 0.35 and 0.73 for predicting no change, and an error in a value of 0.58 eV, against a bar of 0.17", "least_change_taken_as_resolved": "0.75 eV"}}, "failed": {"barrier for electrons": "an error in a change of 0.83 eV, against a bar of 0.13 and 0.27 for predicting no change"}}, "warnings": "An alloy is one small ordered cell, the interfaces are undoped, and the atoms don't vibrate. Whether a layer could be grown, or would relax its strain, separate or take another structure, is untested. Each bulk layer keeps a centre of inversion, so a ferroelectric is calculated unpolarised. The superlattice's free planes can polarise. In five junctions with a titanate, barring their moves in the plane changed the r²SCAN line-up by up to 0.05 eV. Relaxed in the DFT code's r²SCAN, eleven alloys' lattice constants lay from 0.1% below to 0.8% above the interpolated ones, so an alloy's strains can be out by that much. Two B cations in equal amounts are in rock-salt order, whose gap may be far from a random alloy's. The layers share an AO plane at one interface and a BO₂ plane at the other, and the barriers are the mean of the two. Those planes leave no charge even where the cations' valences differ, so any electron gas is left out.", "definitions": "The barrier for electrons is the second layer's conduction edge less the first's, and that for holes is the first's valence edge less the second's. Of the four methods, the last is the result, and the only one that the check against measurements speaks of. The substrate only sets the lattice in the plane. Strain is positive under tension, against a lattice that in an alloy is interpolated linearly between calculated ones.", "barriers_from_the_first_layer_into_the_second_eV": {"r²SCAN": {"electrons": 0.143, "holes": 0.532}, "HSE06": {"electrons": 0.156, "holes": 0.418}, "dielectric-dependent hybrid": {"electrons": 0.258, "holes": 0.708}, "that hybrid with spin–orbit coupling": {"electrons": 0.129, "holes": 0.802}}, "calculated_alignment": "straddling (type I)", "layers": [{"material": "AgTa₀.₇₅Nb₀.₂₅O₃", "is_an_ordered_model_of_an_alloy": true, "strains_along_the_cell_vectors_in_the_plane_percent": [-0.18, -0.18], "principal_strains_in_the_plane_percent": [-0.18, -0.18], "strain_along_the_growth_percent": 0.19, "mean_bonds_A": {"Ta–O": 1.989, "Nb–O": 1.991}, "mean_B_O_B_angles_degrees": {"in the plane": 160.5, "across the plane": 162.5}, "electronic_permittivity_r2scan": 6.2, "share_of_exact_exchange": 0.161, "orbitals_of_the_edges_r2scan": {"valence": {"O 2p": 0.435, "Ag 4d": 0.56}, "conduction": {"O 2p": 0.006, "Ta 5d": 0.428, "Nb 4d": 0.549, "Ag 4d": 0.013}}, "gap_eV": {"r²SCAN": 1.997, "HSE06": 3.057, "dielectric-dependent hybrid": 3.015, "that hybrid with spin–orbit coupling": 2.904}, "structure_before_relaxing_A": {"symbols": ["O", "O", "O", "O", "O", "O", "O", "O", "O", "O", "O", "O", "Ta", "Ta", "Ta", "Nb", "Ag", "Ag", "Ag", "Ag"], "cell": [[5.544, 0.0, 0.0], [0.0, 5.544, 0.0], [0.0, 0.0, 7.863498]], "positions": [[1.2474, 1.5246, -0.196576], [4.0194, 1.2474, 0.196576], [1.5246, 4.2966, -0.196576], [4.2966, 4.0194, 0.196576], [0.277216, 0.0, 1.965875], [2.494784, 2.772, 1.965875], [1.5246, 1.2474, 4.128325], [4.2966, 1.5246, 3.735173], [1.2474, 4.0194, 4.128325], [4.0194, 4.2966, 3.735173], [-0.277216, 0.0, 5.897624], [3.049216, 2.772, 5.897624], [0.0, 0.0, 0.0], [2.772, 2.772, 0.0], [0.0, 0.0, 3.931749], [2.772, 2.772, 3.931749], [2.772, 0.0, 1.965875], [0.0, 2.772, 1.965875], [2.772, 0.0, 5.897624], [0.0, 2.772, 5.897624]]}, "structure_after_relaxing_A": {"symbols": ["O", "O", "O", "O", "O", "O", "O", "O", "O", "O", "O", "O", "Ta", "Ta", "Ta", "Nb", "Ag", "Ag", "Ag", "Ag"], "cell": [[5.544, 0.0, 0.0], [0.0, 5.544, 0.0], [8.9e-05, 0.140378, 7.869896]], "positions": [[1.206102, 1.704788, 7.654699], [3.978181, 1.207337, 0.214738], [1.565908, 4.477041, 7.655159], [4.337987, 3.97959, 0.215197], [0.302052, 0.033528, 1.967633], [2.468936, 2.805587, 1.966219], [1.572898, 1.269012, 4.149173], [4.347236, 1.641701, 3.71987], [1.196853, 4.042677, 4.150026], [3.97119, 4.415366, 3.720723], [5.242037, 0.10685, 5.902263], [3.075153, 2.878791, 5.903677], [-0.0, -0.0, 0.0], [2.772, 2.772, 0.0], [4.4e-05, 0.070189, 3.934948], [2.772044, 2.842189, 3.934948], [2.763211, 0.036706, 1.970588], [0.011484, 2.808094, 1.969848], [2.780878, 0.103672, 5.899309], [-0.011396, 2.876285, 5.900049]]}}, {"material": "KTaO₃", "is_an_ordered_model_of_an_alloy": false, "strains_along_the_cell_vectors_in_the_plane_percent": [-1.75, -1.75], "principal_strains_in_the_plane_percent": [-1.75, -1.75], "strain_along_the_growth_percent": 0.66, "mean_bonds_A": {"Ta–O": 1.976}, "mean_B_O_B_angles_degrees": {"in the plane": 179.9, "across the plane": 180.0}, "electronic_permittivity_r2scan": 4.87, "share_of_exact_exchange": 0.205, "orbitals_of_the_edges_r2scan": {"valence": {"O 2p": 1.0}, "conduction": {"Ta 5d": 1.0}}, "gap_eV": {"r²SCAN": 2.672, "HSE06": 3.631, "dielectric-dependent hybrid": 3.981, "that hybrid with spin–orbit coupling": 3.836}, "structure_before_relaxing_A": {"symbols": ["O", "O", "O", "O", "O", "O", "O", "O", "O", "O", "O", "O", "Ta", "Ta", "Ta", "Ta", "K", "K", "K", "K"], "cell": [[5.544, 0.0, 0.0], [0.0, 5.544, 0.0], [0.0, 0.0, 8.065197]], "positions": [[1.2474, 1.5246, -0.20164], [4.0194, 1.2474, 0.20164], [1.5246, 4.2966, -0.20164], [4.2966, 4.0194, 0.20164], [0.277186, 0.0, 2.016299], [2.494814, 2.772, 2.016299], [1.2474, 1.5246, 4.234239], [4.0194, 1.2474, 3.830958], [1.5246, 4.2966, 4.234239], [4.2966, 4.0194, 3.830958], [-0.277186, 0.0, 6.048898], [3.049186, 2.772, 6.048898], [0.0, 0.0, 0.0], [2.772, 2.772, 0.0], [0.0, 0.0, 4.032599], [2.772, 2.772, 4.032599], [2.772, 0.0, 2.016299], [0.0, 2.772, 2.016299], [2.772, 0.0, 6.048898], [0.0, 2.772, 6.048898]]}, "structure_after_relaxing_A": {"symbols": ["O", "O", "O", "O", "O", "O", "O", "O", "O", "O", "O", "O", "Ta", "Ta", "Ta", "Ta", "K", "K", "K", "K"], "cell": [[5.544, 0.0, 0.0], [0.0, 5.544, 0.0], [0.0, 0.0, 8.032405]], "positions": [[1.384383, 1.387607, 8.031783], [4.156383, 1.384393, 0.000621], [1.387617, 4.159607, 8.031783], [4.159617, 4.156393, 0.000621], [0.000597, -1.6e-05, 2.008101], [2.771403, 2.771984, 2.008101], [1.384383, 1.387607, 4.016824], [4.156383, 1.384393, 4.015581], [1.387617, 4.159607, 4.016824], [4.159617, 4.156393, 4.015581], [5.543403, 1.6e-05, 6.024304], [2.772597, 2.772016, 6.024304], [0.0, -0.0, 0.0], [2.772, 2.772, 0.0], [0.0, -0.0, 4.016202], [2.772, 2.772, 4.016202], [2.771961, -0.000151, 2.008101], [3.9e-05, 2.771849, 2.008101], [2.772039, 0.000151, 6.024304], [-3.9e-05, 2.772151, 6.024304]]}}], "superlattice": {"thicknesses_A": {"AgTa₀.₇₅Nb₀.₂₅O₃": 21.6, "KTaO₃": 26.1}, "atoms_held": [1, 3, 6, 8, 11, 14, 17, 20, 23, 26, 29, 31, 34, 36, 39, 42, 45, 48, 51, 53, 56, 59, 63, 66, 70, 73, 76, 79, 82, 85, 89, 92, 95, 98, 102, 105, 108, 111, 115, 118], "structure_before_relaxing_A": {"symbols": ["O", "O", "O", "O", "O", "O", "O", "O", "O", "O", "O", "O", "O", "O", "O", "O", "O", "O", "O", "O", "O", "O", "O", "O", "O", "O", "O", "O", "O", "O", "O", "O", "O", "Ta", "Ta", "Ta", "Ta", "Ta", "Ta", "Ta", "Ta", "Nb", "Nb", "Nb", "Ag", "Ag", "Ag", "Ag", "Ag", "Ag", "Ag", "Ag", "Ag", "Ag", "Ag", "O", "O", "O", "O", "O", "O", "O", "O", "O", "O", "O", "O", "O", "O", "O", "O", "O", "O", "O", "O", "O", "O", "O", "O", "O", "O", "O", "O", "O", "O", "O", "O", "O", "O", "O", "O", "O", "O", "O", "Ta", "Ta", "Ta", "Ta", "Ta", "Ta", "Ta", "Ta", "Ta", "Ta", "Ta", "Ta", "Ta", "K", "K", "K", "K", "K", "K", "K", "K", "K", "K", "K", "K", "K"], "cell": [[5.544, 0.0, 0.0], [0.0, 5.544, 0.0], [0.000245, 0.38604, 47.74753]], "positions": [[1.206258, 1.950449, 47.532333], [1.206102, 1.704788, 7.654699], [1.206191, 1.845166, 15.524595], [3.97827, 1.347715, 8.084634], [3.978359, 1.488093, 15.95453], [1.566064, 4.722702, 47.532793], [1.565908, 4.477041, 7.655159], [1.565997, 4.617419, 15.525055], [4.338076, 4.119968, 8.085093], [4.338165, 4.260346, 15.954989], [0.302052, 0.033528, 1.967633], [0.302141, 0.173906, 9.837529], [0.30223, 0.314284, 17.707425], [2.468936, 2.805587, 1.966219], [2.469025, 2.945965, 9.836115], [2.469114, 3.086343, 17.706011], [1.572898, 1.269012, 4.149173], [1.572987, 1.40939, 12.019069], [1.573076, 1.549768, 19.888965], [4.347236, 1.641701, 3.71987], [4.347325, 1.782079, 11.589766], [4.347414, 1.922457, 19.459662], [1.196853, 4.042677, 4.150026], [1.196942, 4.183055, 12.019922], [1.197031, 4.323433, 19.889818], [3.97119, 4.415366, 3.720723], [3.971279, 4.555744, 11.590619], [3.971368, 4.696122, 19.460515], [5.242037, 0.10685, 5.902263], [5.242126, 0.247228, 13.772159], [3.075153, 2.878791, 5.903677], [3.075242, 3.019169, 13.773573], [3.075331, 3.159547, 21.643469], [0.0, -0.0, -0.0], [8.9e-05, 0.140378, 7.869896], [0.000178, 0.280756, 15.739792], [2.772089, 2.912378, 7.869896], [2.772178, 3.052756, 15.739792], [4.4e-05, 0.070189, 3.934948], [0.000133, 0.210567, 11.804844], [0.000222, 0.350945, 19.67474], [2.772044, 2.842189, 3.934948], [2.772133, 2.982567, 11.804844], [2.772222, 3.122945, 19.67474], [2.763211, 0.036706, 1.970588], [2.7633, 0.177084, 9.840484], [2.763389, 0.317462, 17.71038], [0.011484, 2.808094, 1.969848], [0.011573, 2.948472, 9.839744], [0.011662, 3.08885, 17.70964], [2.780878, 0.103672, 5.899309], [2.780967, 0.24405, 13.769205], [5.532604, 2.876285, 5.900049], [5.532693, 3.016663, 13.769945], [5.532782, 3.157041, 21.639841], [1.384628, 1.773646, 23.649693], [1.384628, 1.773646, 31.682098], [1.384628, 1.773646, 39.714503], [4.156628, 1.770432, 23.650936], [4.156628, 1.770432, 31.683341], [4.156628, 1.770432, 39.715746], [4.156383, 1.384393, 0.000621], [1.387862, 4.545646, 23.649693], [1.387862, 4.545647, 31.682098], [1.387862, 4.545646, 39.714503], [4.159862, 4.542432, 23.650936], [4.159862, 4.542432, 31.683341], [4.159862, 4.542432, 39.715746], [4.159617, 4.156393, 0.000621], [0.000842, 0.386023, 25.658416], [0.000842, 0.386023, 33.690821], [0.000842, 0.386023, 41.723226], [2.771648, 3.158023, 25.658416], [2.771648, 3.158023, 33.690821], [2.771648, 3.158023, 41.723226], [1.384628, 1.773646, 27.667139], [1.384628, 1.773646, 35.699544], [1.384628, 1.773646, 43.731949], [4.156628, 1.770432, 27.665896], [4.156628, 1.770432, 35.698301], [4.156628, 1.770432, 43.730706], [1.387862, 4.545646, 27.667139], [1.387862, 4.545646, 35.699544], [1.387862, 4.545646, 43.731949], [4.159862, 4.542432, 27.665896], [4.159862, 4.542432, 35.698301], [4.159862, 4.542432, 43.730706], [5.543648, 0.386055, 21.642214], [5.543648, 0.386055, 29.674619], [5.543648, 0.386055, 37.707024], [5.543648, 0.386055, 45.739429], [2.772842, 3.158055, 29.674619], [2.772842, 3.158055, 37.707024], [2.772842, 3.158055, 45.739429], [0.000245, 0.38604, 23.650315], [0.000245, 0.38604, 31.68272], [0.000245, 0.38604, 39.715125], [2.772245, 3.158039, 23.650315], [2.772245, 3.158039, 31.68272], [2.772245, 3.158039, 39.715125], [2.772, 2.772, 0.0], [0.000245, 0.38604, 27.666517], [0.000245, 0.38604, 35.698922], [0.000245, 0.38604, 43.731327], [2.772245, 3.158039, 27.666517], [2.772245, 3.158039, 35.698922], [2.772245, 3.158039, 43.731327], [2.772206, 0.385888, 25.658416], [2.772206, 0.385888, 33.690821], [2.772206, 0.385888, 41.723226], [0.000284, 3.157888, 25.658416], [0.000284, 3.157888, 33.690821], [0.000284, 3.157888, 41.723226], [2.772284, 0.38619, 21.642214], [2.772284, 0.38619, 29.674619], [2.772284, 0.38619, 37.707024], [2.772284, 0.38619, 45.739429], [0.000206, 3.15819, 29.674619], [0.000206, 3.15819, 37.707024], [5.544206, 3.15819, 45.739429]]}, "structure_after_relaxing_A": {"symbols": ["O", "O", "O", "O", "O", "O", "O", "O", "O", "O", "O", "O", "O", "O", "O", "O", "O", "O", "O", "O", "O", "O", "O", "O", "O", "O", "O", "O", "O", "O", "O", "O", "O", "Ta", "Ta", "Ta", "Ta", "Ta", "Ta", "Ta", "Ta", "Nb", "Nb", "Nb", "Ag", "Ag", "Ag", "Ag", "Ag", "Ag", "Ag", "Ag", "Ag", "Ag", "Ag", "O", "O", "O", "O", "O", "O", "O", "O", "O", "O", "O", "O", "O", "O", "O", "O", "O", "O", "O", "O", "O", "O", "O", "O", "O", "O", "O", "O", "O", "O", "O", "O", "O", "O", "O", "O", "O", "O", "O", "Ta", "Ta", "Ta", "Ta", "Ta", "Ta", "Ta", "Ta", "Ta", "Ta", "Ta", "Ta", "Ta", "K", "K", "K", "K", "K", "K", "K", "K", "K", "K", "K", "K", "K"], "cell": [[5.544, 0.0, 0.0], [0.0, 5.544, 0.0], [0.000245, 0.38604, 47.74753]], "positions": [[1.316867, 1.841151, 47.644698], [1.206102, 1.704788, 7.654699], [1.186292, 1.865162, 15.555369], [3.97827, 1.347715, 8.084634], [3.957347, 1.466385, 15.952088], [1.454419, 4.612751, 47.637557], [1.565908, 4.477041, 7.655159], [1.586768, 4.637206, 15.524641], [4.338076, 4.119968, 8.085093], [4.366731, 4.233456, 15.92314], [0.207733, -0.009846, 1.976693], [0.302141, 0.173906, 9.837529], [0.248371, 0.299336, 17.705335], [2.563557, 2.779544, 1.974409], [2.469025, 2.945965, 9.836115], [2.525091, 3.160387, 17.698088], [1.621375, 1.23047, 4.117281], [1.572987, 1.40939, 12.019069], [1.563939, 1.56526, 19.729776], [4.401543, 1.699492, 3.748121], [4.347325, 1.782079, 11.589766], [4.3489, 1.934639, 19.552866], [1.153788, 4.00729, 4.121833], [1.196942, 4.183055, 12.019922], [1.184478, 4.317046, 19.887742], [3.922888, 4.471356, 3.757034], [3.971279, 4.555744, 11.590619], [3.947679, 4.727848, 19.548547], [5.255486, 0.093023, 5.903935], [5.242126, 0.247228, 13.772159], [3.062836, 2.867475, 5.905472], [3.075242, 3.019169, 13.773573], [2.913634, 3.104028, 21.665387], [0.014309, 0.027758, -0.002485], [8.9e-05, 0.140378, 7.869896], [0.008433, 0.234452, 15.735359], [2.772089, 2.912378, 7.869896], [2.775553, 3.011434, 15.739722], [0.018706, 0.198334, 3.939911], [0.000133, 0.210567, 11.804844], [-0.008369, 0.256832, 19.675], [2.755552, 2.977392, 3.938314], [2.772133, 2.982567, 11.804844], [2.769224, 3.030813, 19.672331], [2.784343, 0.114999, 1.950123], [2.7633, 0.177084, 9.840484], [2.758321, 0.276086, 17.702116], [-0.009511, 2.8747, 1.943663], [0.011573, 2.948472, 9.839744], [0.013724, 3.046539, 17.719096], [2.791713, 0.137364, 5.915415], [2.780967, 0.24405, 13.769205], [5.521704, 2.90103, 5.912811], [5.532693, 3.016663, 13.769945], [5.544912, 3.080025, 21.687728], [1.38764, 1.751249, 23.638961], [1.384628, 1.773646, 31.682098], [1.386273, 1.774113, 39.710483], [4.150373, 1.743325, 23.733679], [4.156628, 1.770432, 31.683341], [4.158179, 1.774065, 39.718127], [4.073236, 1.299597, 0.07685], [1.374355, 4.511793, 23.601881], [1.387862, 4.545647, 31.682098], [1.386311, 4.546077, 39.710139], [4.149087, 4.533858, 23.693282], [4.159862, 4.542432, 31.683341], [4.158284, 4.545985, 39.717876], [4.241623, 4.072335, 0.070006], [0.032367, 0.361708, 25.664553], [0.000842, 0.386023, 33.690821], [0.011985, 0.389331, 41.721267], [2.748812, 3.156032, 25.66598], [2.771648, 3.158023, 33.690821], [2.760514, 3.162283, 41.721128], [1.388075, 1.762536, 27.677052], [1.384628, 1.773646, 35.699544], [1.388725, 1.775766, 43.746776], [4.16023, 1.761868, 27.657263], [4.156628, 1.770432, 35.698301], [4.161257, 1.781218, 43.706306], [1.388391, 4.534201, 27.685448], [1.387862, 4.545646, 35.699544], [1.383829, 4.54781, 43.74835], [4.160686, 4.53409, 27.664841], [4.159862, 4.542432, 35.698301], [4.155335, 4.553189, 43.707936], [5.458435, 0.44039, 21.661321], [5.540638, 0.38274, 29.676861], [5.543648, 0.386055, 37.707024], [5.489708, 0.391777, 45.736075], [2.778502, 3.151092, 29.677122], [2.772842, 3.158055, 37.707024], [2.826534, 3.159598, 45.735034], [-0.005333, 0.359161, 23.658616], [0.000245, 0.38604, 31.68272], [0.00104, 0.388349, 39.714515], [2.78164, 3.125069, 23.659964], [2.772245, 3.158039, 31.68272], [2.77149, 3.160416, 39.71366], [2.759279, 2.801401, -0.005392], [0.003614, 0.374702, 27.670948], [0.000245, 0.38604, 35.698922], [-0.002681, 0.39478, 43.729107], [2.77244, 3.147998, 27.671302], [2.772245, 3.158039, 35.698922], [2.775329, 3.166569, 43.727391], [2.772854, 0.368288, 25.670835], [2.772206, 0.385888, 33.690821], [2.772148, 0.390869, 41.720321], [0.00242, 3.140842, 25.663412], [0.000284, 3.157888, 33.690821], [0.000408, 3.162885, 41.720264], [2.760792, 0.314947, 21.693008], [2.773613, 0.381025, 29.677454], [2.772284, 0.38619, 37.707024], [2.77308, 0.40349, 45.726027], [0.000905, 3.152708, 29.677198], [0.000206, 3.15819, 37.707024], [5.544203, 3.175148, 45.725881]]}}, "run_times": ["r²SCAN relaxation of a strained layer in the DFT code, 4 runs (20 atoms): 21 to 54 s each on 16 vCPUs (AMD EPYC, Intel Xeon).", "r²SCAN bands and permittivity of a strained layer in the DFT code, 2 runs (20 atoms): 63 to 158 s each on 16 vCPUs (AMD EPYC, Intel Xeon).", "r²SCAN, HSE06, dielectric-dependent hybrid and spin–orbit levels of a strained layer in the DFT code, 2 runs (20 atoms): 74 to 123 s each on 16 vCPUs (AMD EPYC).", "r²SCAN relaxation of the superlattice (120 atoms): 296 s on 16 vCPUs (AMD EPYC)."]}